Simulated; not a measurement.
{"formula": "Sc6SiP2Te3", "space_group": "C2/m", "property": "orbital make-up of the electronic states", "method": {"name": "r²SCAN, with Löwdin's projections of the states", "program": "our DFT code", "known_error": "In our tests on 61 crystals, our DFT code and VASP agreed within 0.05 eV on a centre and 1 point on a share nine times in ten, but another choice of orbitals often changes a share by 10 to 60% of itself, and typically moves a centre by 0.1 eV, or by 0.3 for an early metal's d and 0.7 for a metal's p."}, "notes": ["Our DFT code projects the states on free atoms' orbitals, made orthogonal by Löwdin's method, and our own script averages over energy, so counts and shares are approximate.", "A shell's centre is the mean energy of the middle 80% of its filled states, over all its element's atoms, and its marks are the means around their 10% and 90% points. Its count includes its share of the bonds, so a formally empty shell has one too.", "Energies are from the Fermi level, and states are counted down to −17 eV. A shell may have gaps between its marks, so its centre is a mean and needn't be a level. Weight in a distant band can pull a mark far out, and the centre too.", "Densities of states are of both spins, and are converged to about 5%, except beside narrow peaks and in dips. Those at the Fermi level are averaged over about 0.1 eV, so beside a steep edge they take in its tail.", "The rest of the states lies in shells that aren't named, such as most elements' outer s, or in no orbital, as between the atoms. Most metals' empty p shells aren't projected on, so their neighbours' counts and shares take in part of that weight.", "The d shell of Sc is wide enough to take in part of the neighbours' states, so its weight in the filled states and at the Fermi level can be too high.", "These states are calculated without spin–orbit coupling, which would split Te 5p."], "values": {"filled_shells": {"Sc 3d": {"electrons_per_atom": 1.8, "centre_eV": -2.78, "lower_mark_eV": null, "upper_mark_eV": -0.4}, "Si 3p": {"electrons_per_atom": 3.4, "centre_eV": -2.04, "lower_mark_eV": -4.2, "upper_mark_eV": -1.2}, "P 3p": {"electrons_per_atom": 4.1, "centre_eV": -3.44, "lower_mark_eV": -4.9, "upper_mark_eV": -2.4}, "Te 5s": {"electrons_per_atom": 1.7, "centre_eV": -12.19, "lower_mark_eV": -12.8, "upper_mark_eV": -11.0}, "Te 5p": {"electrons_per_atom": 4.7, "centre_eV": -3.79, "lower_mark_eV": -5.3, "upper_mark_eV": -2.2}}, "states_at_the_fermi_level_per_eV_per_atom": 0.38, "mean_states_per_eV_per_atom_in_ranges_from_the_fermi_level": {"−1.5 to 0 eV": 0.22, "−0.3 to 0 eV": 0.32, "0 to 0.3 eV": 0.42, "0 to 1.5 eV": 0.7}, "shares_at_the_fermi_level_percent": {"Sc 3d": 85, "Te 5p": 5, "Si 3p": 2, "P 3p": 2, "the rest": 6}, "states_at_the_fermi_level_per_eV_per_atom_of_its_element": {"Sc 3d": 0.65, "Si 3p": 0.095, "P 3p": 0.043, "Te 5s": 0.002, "Te 5p": 0.073}}, "structure": {"cell": {"a": 17.492, "b": 3.933, "c": 8.066, "beta": 105.26}, "sites": [["Sc", "4i", 0.1586, 0, 0.1084], ["Sc", "4i", 0.1765, 0, 0.5607], ["Sc", "4i", 0.4911, 0, 0.7692], ["Si", "2a", 0, 0, 0], ["P", "4i", 0.3327, 0, 0.6646], ["Te", "2c", 0, 0, 0.5], ["Te", "4i", 0.333, 0, 0.1671]], "relaxed_in": "r²SCAN", "starting_structure": "a calculated one from the Alexandria database"}, "ground_state": {"method": "r²SCAN", "program": "our DFT code", "energy_above_hull_meV_per_atom": 33, "magnetic_order": "none"}, "notes_on_the_results": {"notes": ["Part of Sc 3d lies far down, among the s bands, which pull its lower mark down to −7.2 eV, so that isn't given as a value.", "Within 1.5 eV of the Fermi level the density of states, per eV and atom and averaged over about 0.1 eV, is highest (1.41) at the upper end of that range. Within 1.5 eV of the Fermi level it is lowest (0.11) at −0.75 eV."]}, "run_times": {"this_property": ["Our DFT code, r²SCAN single point with density of states (12 atoms, 405 k-points, 2,601-point k-mesh for the density of states): 85 s on 16 vCPUs (AMD EPYC)."]}}